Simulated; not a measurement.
{"formula": "K3Sm(PO4)2", "space_group": "P2_1/m", "property": "point defect", "of": {"defect": "O vacancy", "site": ["O", "2e", 0.9381, 0.25, 0.8991]}, "method": {"name": "DD-RSH-CAM supercell at one k-point, with the atoms held where r²SCAN left them after a search in PBEsol, and corrected for its size", "program": "VASP 6.6.1, with our DFT code for the band gap and the permittivities, and pydefect 0.10.1 for the correction", "known_error": "Seven anion vacancies' levels were 0.2 eV from measured ones on average."}, "notes": ["In our tests on nine oxides of Zn, Cd or main-group metals, DD-RSH-CAM's gap was always wider than the measured one, by 0.7 eV on average. So this gap may be too wide, and levels may lie nearer one edge or both than is given.", "The remaining notes are on the crystal's structure and ground state.", "Sm is calculated as trivalent, with its 4f electrons held in the core, so their moment and levels are left out. Its PAW file is pslibrary's, regenerated with an added f projector that was set by agreement with VASP.", "Sm's empty 4f level may really lie below the conduction band, and narrow the gap.", "The gap in r²SCAN is usually too narrow, unless a real 4f level lies inside it."], "caution": "Some of these results are doubtful; see the notes after them.", "values": {"host_band_gap_eV": 9.3, "stable_charges": [2, 1, 0], "further_charges_may_be_stable": true, "transition_levels": [{"charges": "+2/+1", "above_valence_band_eV": 3.6, "below_conduction_band_eV": 5.7}, {"charges": "+1/0", "above_valence_band_eV": 4.45, "below_conduction_band_eV": 4.85}]}, "structure": {"cell": {"a": 7.409, "b": 5.638, "c": 9.476, "beta": 90.78}, "sites": [["K", "2e", 0.0069, 0.25, 0.1901], ["K", "2e", 0.2993, 0.25, 0.9176], ["K", "2e", 0.8639, 0.25, 0.5923], ["Sm", "2e", 0.5065, 0.25, 0.2914], ["P", "2e", 0.308, 0.25, 0.5738], ["P", "2e", 0.7333, 0.25, 0.9128], ["O", "2e", 0.2175, 0.25, 0.4254], ["O", "2e", 0.5132, 0.25, 0.5496], ["O", "2e", 0.6762, 0.25, 0.0692], ["O", "2e", 0.9381, 0.25, 0.8991], ["O", "4f", 0.2524, 0.0264, 0.6568], ["O", "4f", 0.3461, 0.5269, 0.1611]], "relaxed_in": "r²SCAN", "starting_structure": "a calculated one from the Materials Project"}, "ground_state": {"method": "r²SCAN", "program": "our DFT code", "energy_above_hull_meV_per_atom": 0, "magnetic_order_without_4f_moments": "none"}, "notes_on_the_results": {"notes": ["By its imaginary polar vibration the perfect crystal would distort at 0 K, and these numbers are for the undistorted form.", "Charges from +2 to 0 were calculated, in a supercell of 112 atoms whose images lie 11.9 Å apart. There, at one mean-value k-point, away from Γ, VASP relaxed seven defect structures with PBEsol, and then, with r²SCAN, the best at each charge that the defect held. A relaxation stops, often at its first step in the second functional, once it is predicted to gain under 4 meV more in the first or 8 meV in the second, and that gain is counted. One that runs out of steps may have up to 50 meV left. The size correction (after Kumagai and Oba) uses a static permittivity taken as 7 to 46 by axis. In our DFT code's perturbation theory with r²SCAN a polar vibration is imaginary, at 39i cm⁻¹, so the crystal has no static permittivity of its own, and that vibration is taken as real and very soft. Of three sites it is on the one that is lowest at a charge of +2, by 0.12 and 0.17 eV in PBEsol. Its other charges were started only there, and on another site its levels may differ. Of the six sites that O has, only three were calculated.", "VASP then ran DD-RSH-CAM on three of the defect's structures and on the perfect cell, with the atoms held. Those are the states that were stable in r²SCAN or might become so, and the hybrid hasn't tested any other charge. The valence-band top is the perfect cell's highest level, moved by r²SCAN's step from its k-point to the true top, and the gap of 9.3 eV is DD-RSH-CAM's by our DFT code. The 4f electrons of Sm are held in the core, so any band edge, level or trapping that they would bring is left out. DD-RSH-CAM's share of exact exchange falls from 100% at short range to 37% at long range, which is the inverse of the crystal's electronic permittivity, and is half way between at 0.3 Å.", "As the Fermi level rises through the gap, the defect's charge goes from +2 to +1, then 0. (+2/+1) lies 3.60 eV above the valence-band top and 5.70 eV below the conduction-band bottom. (+1/0) lies 4.45 eV above the valence-band top and 4.85 eV below the conduction-band bottom. No negative state was found to be stable in the gap.", "Counting from the valence-band top, the study from r²SCAN's energies, in HSE06's gap of 6.8 eV, has (+2/+1) at 1.83 eV; (+1/0) at 2.70 eV. That puts (+2/+1) 5.01 eV and (+1/0) 4.13 eV below HSE06's conduction-band bottom.", "At a charge of +2, its nearest P (at first 1.53 Å away) moves about 0.25 Å outwards. At a charge of +1, with one unpaired electron and 93% of the atoms' spin on one P and three O, its nearest P (at first 1.53 Å away) moves by under 0.05 Å on average. At a charge of 0, its nearest P (at first 1.53 Å away) moves about 0.15 Å inwards.", "At a charge of 0, DD-RSH-CAM leaves a force of 1.1 eV/Å, net of any in the perfect cell, on an atom, so that state might gain up to some tenths of an eV by relaxing.", "No run was made at a negative charge, since the search stops where PBEsol shows no level of the defect's own for more electrons, so such a state isn't ruled out.", "The study in r²SCAN has these doubts, which the hybrid hasn't tested. At a charge of +2, the P that has lost its O may regain a fourth bond by sharing an anion from nearby. Two thirds of such vacancies relaxed to that form in our runs, but no starting structure had it, and this one may have missed it. Of eight that missed it and were repeated in a larger supercell, two reached it there, in zircon-type YVO₄ and ScVO₄, and their energies fell by 1.7 and 1.0 eV. So here the energy at +2 may be too high, and a level too low or missing."]}, "run_times": {"this_property": ["Our DFT code, r²SCAN DFPT permittivity and Born charges with their ground state (28 atoms, 24 k-points): 2.5 min on 16 vCPUs (AMD EPYC).", "Our DFT code, RPA@r²SCAN dielectric matrix at one q-point with its ground state (28 atoms, 2 k-points, 1,651 empty bands, 150 eV screening cutoff): 61 s on 16 vCPUs (AMD EPYC).", "Our DFT code, DD-RSH-CAM single point (28 atoms, 18 k-points): 91 s on 16 vCPUs (AMD EPYC).", "Our DFT code, DD-RSH-CAM's screened stand-in single point with band energies (28 atoms, 18 k-points, bands at 2 k-points): 2.5 min on 16 vCPUs (AMD EPYC).", "Our DFT code, r²SCAN single point (28 atoms, 24 k-points): 26 s on 4 vCPUs (AMD EPYC).", "Our DFT code, HSE06 single point with band energies (28 atoms, 18 k-points, bands at 2 k-points): 2.0 min on 16 vCPUs (AMD EPYC).", "Our DFT code, r²SCAN single point with band energies (28 atoms, 48 k-points, bands at 4 k-points): 9 s on 16 vCPUs (AMD EPYC).", "Our DFT code, r²SCAN DFPT Γ-point phonons, permittivity and Born charges with their ground state (28 atoms, 24 k-points): 13 min on 16 vCPUs (AMD EPYC).", "pydefect, finite-size charge corrections, 10 runs: 2 to 3 s each on 4 vCPUs, summing to 26 s.", "Its runs, timed or not, include those on the perfect crystal, and the semilocal search for the defect's structures."]}}